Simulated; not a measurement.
{"formula": "YNi7O12", "space_group": "Im-3", "property": "magnetic moments under pressure", "method": {"name": "r²SCAN+U (U = 2.4 eV on Ni), from cells of slightly less and more volume with the shape and atoms relaxed, at 0 K", "program": "dft", "known_error": "In our tests of r²SCAN on three strongly magnetic metals, the net moment's fall with pressure was within 12% of the measured one in two of them, but three times too small in YFe₂, and in 29 crystals whose d ln m/d ln V was 1 or more, another meta-GGA found no magnetic order in half, and typically differed by a factor of two in the rest."}, "notes": ["The remaining notes are on the crystal's structure and ground state.", "r²SCAN+U can choose the wrong magnetic order, or give one to a crystal that really has none."], "caution": "Some of these results are doubtful; see the notes after them.", "structure": {"cell": {"a": 7.189}, "sites": [["Y", "2a", 0, 0, 0], ["Ni", "6b", 0, 0.5, 0.5], ["Ni", "8c", 0.25, 0.25, 0.25], ["O", "24g", 0, 0.1744, 0.3071]], "relaxed_in": "r²SCAN+U (U = 2.4 eV on Ni)", "starting_structure": "a calculated one from the Open Quantum Materials Database"}, "values": {"log_moment_slope_with_log_volume": 1.45, "hydrostatic_bulk_modulus_GPa": 207}, "ground_state": {"method": "r²SCAN+U", "program": "dft", "energy_above_hull_meV_per_atom": 72, "magnetic_order": "ferromagnetic"}, "notes_on_the_results": {"notes": ["With 2% less and more volume (steps of 0.02 in ln V), and the shape and atoms relaxed, in the same magnetic order, the pressure changes by +4.35 and −3.94 GPa, which is a bulk modulus of 207 GPa.", "The integral of the spin density's size, which is 0.49 μB per atom, changes by −2.80% when squeezed and by +2.98% when stretched, so d ln m/d ln V is 1.45. The net moment doesn't change.", "Its elastic constants didn't settle whether the structure is mechanically stable, and these results are for it with its symmetry kept.", "The remaining notes are on the crystal's structure and ground state.", "The Ni ions lie on a symmetry axis and, by a rough count from the net moment, may have their d level partly filled, and no run started from a Jahn–Teller distortion that alternates from ion to ion. So r²SCAN+U could have missed a gap that needs such a distortion, or an order of the orbitals or charges.", "The crystal comes out as a metal with its U, which suits insulators: a U favours moments, and an order of charges or orbitals that would open a gap can be missed."]}, "run_times": {"this_property": ["r²SCAN+U relaxation in a fixed cell, 3 runs (20 atoms, 8×8×8 k-mesh, spin-polarised, 3 steps): 22 to 25 s each on 16 vCPUs (AMD EPYC), summing to 72 s."]}}